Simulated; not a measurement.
{"formula": "Mo0.733Ta0.267B", "space_group": "Cmcm", "property": "random alloy", "of": {"alloy": "Mo1-xTaxB", "x": 0.267}, "method": {"name": "r²SCAN on a special quasirandom cell of 60 atoms, at 0 K and without the entropy of mixing", "program": "The DFT code, and icet 4.0 for the arrangement", "known_error": "We have no test on such alloys, and in our tests on eight alloys of two metals, the mixing energy missed the measured or fitted one by 17 meV per atom on average, and by 48 in Cu–Au."}, "notes": ["Neither end member was found to have moments, and the cell was calculated without spin.", "The formation energy is relative to bcc Mo, bcc Ta and α-rhombohedral B."], "structure": {"cell": {"a": 3.189, "b": 8.54, "c": 3.097}, "sites": [[{"Mo": 0.733, "Ta": 0.267}, "4c", 0, 0.1447, 0.25], ["B", "4c", 0, 0.4404, 0.25]], "relaxed_in": "r²SCAN", "starting_structure": "one between the relaxed MoB and TaB, both begun in the structure of MoB, which is a calculated one from the Materials Project"}, "values": {"mixing_energy_meV_per_atom": 0.6, "interaction_parameter_eV_per_shared_site": 0.007, "formation_energy_eV_per_atom": -0.612, "density_g_per_cm3": 10.19, "volume_Å3_per_atom": 10.54, "volume_above_vegards_law_percent": 0.0}, "ground_state": {"method": "r²SCAN", "program": "dft", "energy_above_hull_meV_per_atom": 12}, "notes_on_the_results": {"notes": ["Among measured and predicted phases the hull is of TaMoB2 (Amm2) and MoB (I4_1/amd), and lies 11 meV per atom below the end members in this structure, from which the mixing energy is taken.", "The mixing energy takes the end members on the cell's own k-points, and would be 0.7 meV per atom with them on their usual meshes. In our tests on small cells of metals, the k-points left errors of up to 4 meV per atom in the mixing energy.", "The structure is the supercell's average, in MoB's symmetry, and the atoms lie up to 0.04 Å from its sites. A learned potential took the relaxation's first steps, and DFT finished it."]}, "run_times": {"this_property": ["r²SCAN single point, 4 runs (4 atoms): from 5 s (200 k-points, spin-polarised) to 6 s (768 k-points, light settings) on 4 vCPUs (AMD EPYC), summing to 22 s.", "r²SCAN relaxation (4 atoms, 864 k-points, 7 steps): 8 s on 4 vCPUs (AMD EPYC).", "r²SCAN relaxation (4 atoms, 5,400 k-points, 7 steps): 11 s on 16 vCPUs (AMD EPYC).", "r²SCAN single point with band energies (4 atoms, 1,080 k-points, bands at 807 k-points): 6 s on 4 vCPUs (AMD EPYC).", "The learned potential PET-MAD, first guess at the structure, which DFT may not use (4 atoms): 11 s on 4 vCPUs (AMD EPYC).", "r²SCAN single point, 4 runs (4 atoms): from 6 s (672 k-points, light settings) to 9 s (672 k-points, spin-polarised, light settings) on 4 vCPUs (AMD EPYC), summing to 29 s.", "r²SCAN single point, 3 runs: from 10 s (4 atoms, 2,250 k-points) to 2.0 min (60 atoms, 150 k-points) on 16 vCPUs (AMD EPYC), summing to 2.4 min.", "r²SCAN relaxation (4 atoms, 864 k-points, 4 steps): 10 s on 4 vCPUs (AMD EPYC).", "r²SCAN relaxation, 2 runs: 13 s (4 atoms, 4,480 k-points, 6 steps) and 1.9 min (60 atoms, 80 k-points, 5 steps) on 16 vCPUs (AMD EPYC).", "r²SCAN single point with band energies (4 atoms, 972 k-points, bands at 704 k-points): 12 s on 4 vCPUs (AMD EPYC).", "The learned potential PET-MAD, relaxations of the shaken end members, with the choice of their supercell (60 atoms): 32 s on 4 vCPUs (AMD EPYC).", "icet and the learned potential PET-MAD, search for a special quasirandom structure, and its relaxation to start DFT from (60 atoms): 24 s on 4 vCPUs (AMD EPYC).", "Together these used 86 vCPU-minutes.", "Its runs, timed or not, include those on its pure end members."]}}